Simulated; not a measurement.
{"formula": "Cu6GaSn", "space_group": "P-6m2", "property": "relaxed structure and formation energy", "method": {"name": "r²SCAN", "program": "dft", "known_error": "On alloys and other crystals with few anions or none in our tests, it missed measured formation enthalpies by 0.05 eV per atom and volumes by 1.5% on average. Its competing phases and elements may have used any of our builds. Put on one zero, their energies agreed within 0.13 meV per atom in nine of ten, but about one magnetic run in fifty ended in another state."}, "notes": ["A learned potential took the relaxation's first steps, and DFT finished it. No distortion of lower symmetry was looked for, except any that an order of spins or orbitals brings, so the crystal may be unstable against one.", "The values with spin–orbit coupling rest on a further run, with no atom moved. All the others leave it out.", "The hull is built from a list of measured and predicted phases of these elements, in the same method. Most of those were relaxed by a learned potential and then loosely by DFT, which in a few left the potential's cell as it was.", "In our tests the cohesive energies of 22 transition metals missed by 0.4 eV per atom on average, and a compound carries its elements' errors in proportion.", "The states at the Fermi level are averaged over about 0.1 eV.", "A label such as Cu1 counts that element's sites, in the structure's order.", "The formation energy is relative to fcc Cu, α-Ga and grey Sn.", "Our list of phases has no other structure of this formula, so none was compared.", "r²SCAN puts grey tin, the reference for Sn, about 0.1 eV per atom too far below white tin, the metal (against the real difference in Mehl et al., arXiv:2010.07168). So a metal's formation energy can be about 0.1 eV too high for each Sn atom, as our fit to measured intermetallics also finds, with a wide scatter. That changes its energy above the hull only where elemental Sn is a competing phase."], "values": {"formation_energy_eV_per_atom": -0.017, "energy_above_hull_meV_per_atom": 39, "cohesive_energy_eV_per_atom": 3.7, "band_gap_eV": 0.0, "states_at_fermi_level_per_eV_per_atom": 0.3, "unenhanced_sommerfeld_coefficient_mJ_per_K2_per_mol_of_atoms": 0.7, "density_g_per_cm3": 9.01, "volume_Å3_per_atom": 13.12, "magnetic_order": "none", "formation_energy_with_spin_orbit_eV_per_atom": -0.016, "band_gap_with_spin_orbit_eV": 0.0, "states_at_fermi_level_with_spin_orbit_per_eV_per_atom": 0.3, "dimensions_of_bonding": 3, "is_polar": false, "nearest_neighbours_Å": {"Cu–Cu": 2.52, "Cu–Ga": 2.63, "Cu–Sn": 2.67}, "neighbours": {"Cu1": "8 Cu (2 at 2.52, 4 at 2.59 and 2 at 2.83 Å), 2 Sn at 2.67 Å and 2 Ga at 2.68 Å [anticuboctahedron]", "Cu2": "8 Cu (4 at 2.59, 2 at 2.66 and 2 at 2.70 Å), 2 Ga at 2.63 Å and 2 Sn at 2.68 Å [anticuboctahedron]", "Ga": "12 Cu (6 at 2.63 and 6 at 2.68 Å) [anticuboctahedron]", "Sn": "12 Cu (6 at 2.67 and 6 at 2.68 Å) [anticuboctahedron]"}, "shortest_distances_of_other_pairs_Å": {"Ga–Sn": 3.74}, "lowest_mixture_of_other_formulas": [{"formula": "Cu5Ga", "space_group": "P-62m", "share_of_atoms": 0.75, "formation_energy_eV_per_atom": -0.075, "structure_is_by_analogy": true}, {"formula": "Cu", "share_of_atoms": 0.125}, {"formula": "Sn", "share_of_atoms": 0.125}], "energy_above_that_mixture_meV_per_atom": 39}, "structure": {"cell": {"a": 5.352, "c": 4.231}, "sites": [["Cu", "3j", 0.5096, 0.4904, 0], ["Cu", "3k", 0.8321, 0.1679, 0.5], ["Ga", "1a", 0, 0, 0], ["Sn", "1d", "1/3", "2/3", 0.5]], "relaxed_in": "r²SCAN", "before_relaxation": {"source": "a calculated one from the Alexandria database", "space_group": "P-6m2", "cell": {"a": 5.476, "c": 4.215}, "sites": [["Cu", "3j", 0.5107, 0.4893, 0], ["Cu", "3k", 0.8325, 0.1675, 0.5], ["Ga", "1a", 0, 0, 0], ["Sn", "1d", "1/3", "2/3", 0.5]]}}, "notes_on_the_results": {"notes": ["No lower state came from starting with parallel spins."]}, "run_times": {"relaxation_and_ground_state": ["The learned potential PET-MAD, first guess at the structure, which DFT may not use (8 atoms): 10 s on 4 vCPUs (AMD EPYC).", "r²SCAN single point, 5 runs (8 atoms): from 9 s (392 k-points, light settings) to 17 s (1,200 k-points) on 4 vCPUs (AMD EPYC), summing to 66 s.", "r²SCAN relaxation (8 atoms, 441 k-points, 4 steps): 13 s on 4 vCPUs (AMD EPYC).", "r²SCAN relaxation (8 atoms, 1,200 k-points, 5 steps): 12 s on 16 vCPUs (AMD EPYC).", "r²SCAN single point with band energies (8 atoms, 576 k-points, bands at 171 k-points): 26 s on 4 vCPUs (AMD EPYC).", "r²SCAN single point with density of states (8 atoms, 252 k-points, 2,016-point k-mesh for the density of states): 17 s on 4 vCPUs (AMD EPYC).", "r²SCAN+SOC single point with density of states (8 atoms, 252 k-points, 2,016-point k-mesh for the density of states): 22 s on 16 vCPUs (AMD EPYC).", "Together these used 18 vCPU-minutes."]}}